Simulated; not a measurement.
{"formula": "La3IrGa3Ge2", "space_group": "P-62m", "property": "Bader charges", "method": {"name": "r²SCAN, with Bader's analysis of the density", "program": "our DFT code", "known_error": "In our tests on over 100 crystals, our DFT code's and VASP's mean charges of an element differed by 0.01 e in the median, and by about 0.3 e at most, in perchlorates, where our DFT code's match a calculation with all the electrons."}, "notes": ["A Bader charge is not an oxidation state: in a salt it's usually smaller, and in an alloy it also counts how the atoms share the space.", "Our own script averages the atoms' charges, and gives any maximum of the density on a bond between two like atoms of a non-metal or metalloid to those atoms.", "Electrons between the atoms, as in an electride, count as an atom's unless the density has a maximum there.", "The values leave out spin–orbit coupling."], "values": {"mean_charges_e": {"La": 1.41, "Ir": -1.52, "Ga": -0.01, "Ge": -1.34}, "mean_basin_volumes_Å3": {"La": 22.4, "Ir": 25.1, "Ga": 18.7, "Ge": 26.9}}, "structure": {"cell": {"a": 7.323, "c": 4.351}, "sites": [["La", "3f", 0.4069, 0, 0], ["Ir", "1a", 0, 0, 0], ["Ga", "3g", 0.7812, 0, 0.5], ["Ge", "2d", "1/3", "2/3", 0.5]], "relaxed_in": "r²SCAN", "starting_structure": "a calculated one from the Alexandria database"}, "ground_state": {"method": "r²SCAN", "program": "our DFT code", "energy_above_hull_meV_per_atom": 43, "magnetic_order": "none"}, "run_times": {"this_property": ["Our DFT code, r²SCAN single point with Bader charges (9 atoms, 588 k-points): 43 s on 4 vCPUs (AMD EPYC)."]}}